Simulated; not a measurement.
{"formula": "Rb2NaCo(CN)6", "space_group": "P2_1/c", "property": "spin–orbit splittings at the band edges", "method": {"name": "r²SCAN with spin–orbit coupling", "program": "dft", "known_error": "In our tests on 11 semiconductors with no atom heavier than tellurium, r²SCAN's split-off energies were typically 5% under the measured ones (in Carrier and Wei, arXiv:cond-mat/0403409), while its gaps are usually too narrow, and its spin splittings have had only one test against measurement (Sakano et al., arXiv:1205.3005)."}, "notes": ["The bands, and so the gap, were made self-consistent with spin–orbit coupling, with no atom moved.", "The crystal has an inversion, which with time reversal keeps every level twofold, so no band's spins are split.", "Coordinates of k are in the reciprocal axes of the conventional cell.", "The remaining notes are on the crystal's structure and ground state.", "The gap in r²SCAN is typically 20 to 30% too narrow, by our tests.", "r²SCAN puts the magnetic metals Cr, Fe and Co too low in energy beside many of their compounds, so this crystal's energy above the hull may be too high."], "structure": {"cell": {"a": 7.199, "b": 7.654, "c": 12.594, "beta": 124.1}, "sites": [["Rb", "4e", 0.2237, 0.0731, 0.7484], ["Na", "2a", 0, 0, 0], ["Co", "2d", 0.5, 0, 0.5], ["C", "4e", 0.2563, 0.1349, 0.4676], ["C", "4e", 0.3279, 0.7033, 0.9608], ["C", "4e", 0.4, 0.0192, 0.3277], ["N", "4e", 0.1035, 0.2186, 0.4454], ["N", "4e", 0.2181, 0.6721, 0.4353], ["N", "4e", 0.3366, 0.0343, 0.2205]], "relaxed_in": "r²SCAN", "starting_structure": "a calculated one from the Materials Project"}, "values": {"r²SCAN_gap_without_the_coupling_eV": 4.85, "r²SCAN_gap_with_the_coupling_eV": 4.82, "valence_top_at": "zone-boundary point k = (0.5, 0.5, −0.5)", "conduction_bottom_at": "zone-boundary point k = (0.5, 0.5, −0.5)", "valence_spin_splitting_meV": 0, "valence_spin_splitting_coefficient_α_eV_Å": 0, "conduction_spin_splitting_meV": 0, "conduction_spin_splitting_coefficient_α_eV_Å": 0}, "ground_state": {"method": "r²SCAN", "program": "dft", "energy_above_hull_meV_per_atom": 46, "magnetic_order": "none"}, "notes_on_the_results": {"notes": ["Without the coupling, neither edge is a threefold level that lies clear of the other bands, so no split-off energy is given."]}, "run_times": {"this_property": ["r²SCAN+SOC single point with band energies (32 atoms, 24 k-points, with a search for the band edges over many further k-points): 34 s on 16 vCPUs (AMD EPYC)."]}}